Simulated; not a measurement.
{"formula": "RbRh(SeO4)2", "space_group": "R-3", "property": "Bader charges", "method": {"name": "r²SCAN, with Bader's analysis of the density", "program": "our DFT code", "known_error": "In our tests on over 100 crystals, our DFT code's and VASP's mean charges of an element differed by 0.01 e in the median, and by about 0.3 e at most, in perchlorates, where our DFT code's match a calculation with all the electrons."}, "notes": ["Sites are numbered by element in the order of the structure's list, and are given only where an element's atoms differ by 0.05 e or more.", "A Bader charge is not an oxidation state: in a salt it's usually smaller, and in an alloy it also counts how the atoms share the space.", "Our own script averages the atoms' charges, and gives any maximum of the density on a bond between two like atoms of a non-metal or metalloid to those atoms.", "The remaining notes are on the crystal's structure and ground state.", "In our tests on compounds of Rh, Ir, Pd, Pt or Au with oxygen or a halogen, the gap in r²SCAN was typically 30 to 50% narrower than HSE06's, which may itself be too wide."], "structure": {"cell": {"a": 4.911, "c": 26.084}, "sites": [["Rb", "3a", 0, 0, 0], ["Rh", "3b", 0, 0, 0.5], ["Se", "6c", 0, 0, 0.2328], ["O", "6c", 0, 0, 0.2949], ["O", "18f", -0.0029, 0.3454, 0.12]], "relaxed_in": "r²SCAN", "starting_structure": "a calculated one from the Alexandria database"}, "values": {"mean_charges_e": {"Rb": 0.91, "Rh": 1.55, "Se": 2.91, "O": -1.03}, "charges_of_unlike_sites_e": {"O1": -1.1, "O2": -1.01}, "mean_basin_volumes_Å3": {"Rb": 27.5, "Rh": 11.6, "Se": 8.5, "O": 15.2}}, "ground_state": {"method": "r²SCAN", "program": "our DFT code", "energy_above_hull_meV_per_atom": 3, "magnetic_order": "none"}, "notes_on_the_results": {"notes": ["The basins leave out 2% of the cell, where the density is under 0.001 electrons per bohr³."]}, "run_times": {"this_property": ["Our DFT code, r²SCAN single point with Bader charges (12 atoms, 256 k-points): 24 s on 4 vCPUs (Intel Xeon)."]}}